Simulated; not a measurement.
{"material": "amorphous Sc₁O₁.₀₉N₀.₂₇ on 3C-SiC", "family": "amorphous insulators on silicon, germanium and other cubic channels", "design": {"channel": "3C-SiC", "host": "Sc", "guest": null, "share": 0.2, "nitrogen": 0.2}, "what": "one periodic stack of amorphous Sc₁O₁.₀₉N₀.₂₇ and 3C-SiC(001), with two interfaces", "formula": "Sc38C60N14O56Si70", "method": "A stack is periodic, with two abrupt interfaces on 3C-SiC(001), and has no native oxide, interlayer, hydrogen or fixed charge. Both of the channel's faces end in Si. The insulator has just enough extra anions to take the electrons of the faces' cut bonds. The insulator was melted and quenched between the faces by the learned potential PET-MAD, with every mass set to 25 u, under restraints that keep the channel whole, its back bonds free of anions, the anions apart and the film unpolarised. Then r²SCAN relaxed it for up to about eight steps at one k-point, with the channel's inner planes held, and lined up the two sides by the potentials at their atoms. The insulator's edges are medians over 6 cells of the glass alone, which PET-MAD quenched and r²SCAN relaxed. They are from PBE0 with 1/ε∞ of exact exchange, in one snapshot of PET-MAD's zero-point and 300 K vibrations. The channel's edges are HSE06's at r²SCAN's lattice, with the valence edge raised as spin–orbit coupling raises r²SCAN's. The code is our DFT code, but for the channel's lattice and spin–orbit shift and the glass's ε∞, which are VASP's.", "check_against_measurements": {"summary": "This method failed its check, against internal photoemission from one group on 12 channels and photoemission from seven groups on silicon. Between channels, a change in the insulator's conduction edge over the channel's valence edge was 0.68 eV off (root mean square), where 0.5 was allowed and predicting no change gives 0.70. A change of insulator was 0.69 eV off for electrons, against 0.64, and 0.87 for holes, against 0.92. Without silica, both were about twice as far off as predicting no change. Against internal photoemission, the conduction edges of insulators other than silica lay 0.5 eV too low on silicon, on average, and 0.5 eV too high on germanium. Barriers for holes were 0.7 eV too high on average, and Al₂O₃'s and HfO₂'s on silicon 0.9 to 2.3 eV too high. Nine of the alloy channels weren't compared, SiGe among them. The channel's gap, which the barrier for electrons subtracts, is unchecked, as are the density, the permittivity and the bonds.", "properties": {}}, "caveats": ["The potential feels no long-range field, and it sets where the ions near the interface end up, and so the interface's dipole. Melting eight pairs again in r²SCAN moved their mean barriers by up to 0.7 eV, and the standard errors leave that out.", "A stack has a gap if r²SCAN gives it over 0.3 eV at its one k-point. The others are averaged in, and the mean is unsound if they are the majority.", "By our own rule, a cell is partly crystallised if its cations' strongest Bragg peak is over half a perfect crystal's. Glassy ones have 0.15 to 0.4 of it, and some lie between.", "The hybrid's gaps of these glasses can miss those of real films by about 2 eV either way. Silica's is 9.9 eV against a measured 8.9 (Afanas'ev and Stesmans, 2000)."], "this_stack": {"electron_barrier_ev": 2.393, "hole_barrier_ev": -0.353, "r2scan_gap_at_one_k_point_ev": 1.711}, "mean_of_all_stacks": {"electron_barrier_ev": 1.811, "hole_barrier_ev": 0.227, "percent_with_a_gap": 100.0}, "partly_crystallised": false, "strongest_bragg_peak_of_the_cations": 0.332, "mean_atom_of_the_channel_faces": {"bonds_to_insulator_anions": 2.0, "bonds_to_insulator_cations": 0.0, "bonds_along_the_face": 0.0, "share_with_under_four_bonds": 0.0}, "largest_force_left_ev_angstrom": 0.288, "quench_ps": 14.1, "structure_from_learned_potential": {"lattice_angstrom": [[8.708, 4.354, 0.0], [-4.354, 8.708, 0.0], [0.0, 0.0, 29.51]], "sites_fractional": [["Si", 0.0294, 0.0207, 0.4488], ["Si", 0.3151, 0.1044, 0.4353], ["Si", 0.221, 0.4002, 0.4462], ["Si", 0.5038, 0.5012, 0.4349], ["Si", 0.4041, 0.8005, 0.4349], ["Si", 0.6847, 0.8914, 0.4455], ["Si", 0.59, 0.1939, 0.4381], ["Si", 0.8732, 0.2979, 0.4485], ["Si", 0.7827, 0.5957, 0.442], ["Si", 0.1208, 0.7202, 0.452], ["C", 0.2545, 0.2564, 0.4044], ["C", 0.354, 0.951, 0.4014], ["C", 0.453, 0.6511, 0.4012], ["C", 0.5486, 0.3463, 0.4028], ["C", 0.6501, 0.0427, 0.406], ["C", 0.747, 0.7506, 0.407], ["C", 0.8445, 0.4474, 0.4074], ["C", 0.9523, 0.1563, 0.4105], ["C", 0.0522, 0.857, 0.4115], ["C", 0.1459, 0.5529, 0.413], ["Si", 0.0988, 0.2039, 0.3696], ["Si", 0.1976, 0.9007, 0.3685], ["Si", 0.2952, 0.5997, 0.3689], ["Si", 0.3998, 0.301, 0.3664], ["Si", 0.5039, 0.9993, 0.3665], ["Si", 0.6031, 0.7014, 0.3666], ["Si", 0.7013, 0.3986, 0.3676], ["Si", 0.8035, 0.0988, 0.3703], ["Si", 0.902, 0.8024, 0.3714], ["Si", 0.9987, 0.5003, 0.3718], ["C", 0.15, 0.05, 0.332], ["C", 0.45, 0.15, 0.332], ["C", 0.35, 0.45, 0.332], ["C", 0.65, 0.55, 0.332], ["C", 0.55, 0.85, 0.332], ["C", 0.85, 0.95, 0.332], ["C", 0.75, 0.25, 0.332], ["C", 0.05, 0.35, 0.332], ["C", 0.95, 0.65, 0.332], ["C", 0.25, 0.75, 0.332], ["Si", 0.0, 0.0, 0.2951], ["Si", 0.3, 0.1, 0.2951], ["Si", 0.2, 0.4, 0.2951], ["Si", 0.5, 0.5, 0.2951], ["Si", 0.4, 0.8, 0.2951], ["Si", 0.7, 0.9, 0.2951], ["Si", 0.6, 0.2, 0.2951], ["Si", 0.9, 0.3, 0.2951], ["Si", 0.8, 0.6, 0.2951], ["Si", 0.1, 0.7, 0.2951], ["C", 0.25, 0.25, 0.2582], ["C", 0.35, 0.95, 0.2582], ["C", 0.45, 0.65, 0.2582], ["C", 0.55, 0.35, 0.2582], ["C", 0.65, 0.05, 0.2582], ["C", 0.75, 0.75, 0.2582], ["C", 0.85, 0.45, 0.2582], ["C", 0.95, 0.15, 0.2582], ["C", 0.05, 0.85, 0.2582], ["C", 0.15, 0.55, 0.2582], ["Si", 0.1, 0.2, 0.2213], ["Si", 0.2, 0.9, 0.2213], ["Si", 0.3, 0.6, 0.2213], ["Si", 0.4, 0.3, 0.2213], ["Si", 0.5, 1.0, 0.2213], ["Si", 0.6, 0.7, 0.2213], ["Si", 0.7, 0.4, 0.2213], ["Si", 0.8, 0.1, 0.2213], ["Si", 0.9, 0.8, 0.2213], ["Si", 1.0, 0.5, 0.2213], ["C", 0.15, 0.05, 0.1844], ["C", 0.45, 0.15, 0.1844], ["C", 0.35, 0.45, 0.1844], ["C", 0.65, 0.55, 0.1844], ["C", 0.55, 0.85, 0.1844], ["C", 0.85, 0.95, 0.1844], ["C", 0.75, 0.25, 0.1844], ["C", 0.05, 0.35, 0.1844], ["C", 0.95, 0.65, 0.1844], ["C", 0.25, 0.75, 0.1844], ["Si", 0.0, 0.0, 0.1475], ["Si", 0.3, 0.1, 0.1475], ["Si", 0.2, 0.4, 0.1475], ["Si", 0.5, 0.5, 0.1475], ["Si", 0.4, 0.8, 0.1475], ["Si", 0.7, 0.9, 0.1475], ["Si", 0.6, 0.2, 0.1475], ["Si", 0.9, 0.3, 0.1475], ["Si", 0.8, 0.6, 0.1475], ["Si", 0.1, 0.7, 0.1475], ["C", 0.25, 0.25, 0.1107], ["C", 0.35, 0.95, 0.1107], ["C", 0.45, 0.65, 0.1107], ["C", 0.55, 0.35, 0.1107], ["C", 0.65, 0.05, 0.1107], ["C", 0.75, 0.75, 0.1107], ["C", 0.85, 0.45, 0.1107], ["C", 0.95, 0.15, 0.1107], ["C", 0.05, 0.85, 0.1107], ["C", 0.15, 0.55, 0.1107], ["Si", 0.0989, 0.2014, 0.0739], ["Si", 0.2014, 0.9035, 0.0731], ["Si", 0.298, 0.6035, 0.0756], ["Si", 0.3997, 0.3007, 0.0742], ["Si", 0.4988, 0.0006, 0.0709], ["Si", 0.5991, 0.7003, 0.0746], ["Si", 0.7014, 0.3976, 0.0755], ["Si", 0.7963, 0.0972, 0.0726], ["Si", 0.8971, 0.7995, 0.0732], ["Si", 0.999, 0.5011, 0.075], ["C", 0.1501, 0.0544, 0.0342], ["C", 0.4517, 0.1559, 0.0319], ["C", 0.3459, 0.4537, 0.0399], ["C", 0.6524, 0.5479, 0.0399], ["C", 0.5423, 0.8435, 0.0334], ["C", 0.8387, 0.9463, 0.0327], ["C", 0.7491, 0.25, 0.0368], ["C", 0.0464, 0.3523, 0.038], ["C", 0.9491, 0.6487, 0.0378], ["C", 0.2476, 0.7513, 0.0376], ["Si", 0.9972, 0.9937, 1.0], ["Si", 0.2889, 0.1354, 0.9964], ["Si", 0.1905, 0.42, 0.0032], ["Si", 0.4995, 0.4993, 0.0077], ["Si", 0.3924, 0.7745, 0.9972], ["Si", 0.6898, 0.8688, 0.9938], ["Si", 0.6034, 0.2258, 0.9966], ["Si", 0.9001, 0.3001, 0.0013], ["Si", 0.8041, 0.5822, 0.0028], ["Si", 0.0966, 0.7064, 0.001], ["O", 0.1146, 0.731, 0.718], ["O", 0.58, 0.4421, 0.8014], ["O", 0.548, 0.4098, 0.5376], ["Sc", 0.4454, 0.6868, 0.6329], ["O", 0.9053, 0.5697, 0.6795], ["O", 0.6349, 0.5443, 0.4653], ["O", 0.983, 0.236, 0.6975], ["O", 0.6597, 0.1719, 0.9475], ["O", 0.7216, 0.2344, 0.4685], ["O", 0.3213, 0.0626, 0.9486], ["Sc", 0.9006, 0.4037, 0.7338], ["Sc", 0.7104, 0.6041, 0.8105], ["O", 0.768, 0.6159, 0.571], ["N", 0.279, 0.9914, 0.5565], ["Sc", 0.6728, 0.2523, 0.8101], ["O", 0.404, 0.6599, 0.7043], ["Sc", 0.3417, 0.363, 0.6452], ["Sc", 0.2034, 0.7868, 0.5589], ["O", 0.451, 0.1438, 0.467], ["O", 0.8108, 0.9093, 0.7383], ["O", 0.0308, 0.7354, 0.5907], ["O", 0.4712, 0.1782, 0.6413], ["Sc", 0.6015, 0.8548, 0.7516], ["O", 0.7699, 0.5989, 0.8857], ["Sc", 0.3365, 0.0168, 0.6258], ["Sc", 0.7561, 0.4521, 0.5319], ["N", 0.3771, 0.9492, 0.8655], ["O", 0.2028, 0.1539, 0.794], ["N", 0.1325, 0.7208, 0.8756], ["Sc", 0.8829, 0.7172, 0.7326], ["N", 0.4874, 0.2242, 0.8529], ["O", 0.9183, 0.3447, 0.4981], ["Sc", 0.7372, 0.538, 0.6326], ["O", 0.9166, 0.5936, 0.7895], ["O", 0.5947, 0.0905, 0.7709], ["Sc", 0.8191, 0.0804, 0.541], ["O", 0.8872, 0.2308, 0.7838], ["N", 0.6969, 0.3207, 0.7207], ["Sc", 0.2958, 0.8565, 0.7106], ["O", 0.7579, 0.7204, 0.9722], ["Sc", 0.3925, 0.7602, 0.828], ["O", 0.5193, 0.4766, 0.6396], ["Sc", 0.3459, 0.4448, 0.5391], ["O", 0.8617, 0.6164, 0.4881], ["Sc", 0.1056, 0.5667, 0.8196], ["Sc", 0.8911, 0.2227, 0.6336], ["Sc", 0.0439, 0.2353, 0.8341], ["O", 0.1953, 0.5015, 0.6602], ["O", 0.37, 0.4677, 0.4652], ["Sc", 0.3908, 0.4149, 0.8356], ["O", 0.8306, 0.8841, 0.8914], ["O", 0.4957, 0.8882, 0.5979], ["Sc", 0.1829, 0.2223, 0.7306], ["O", 0.1886, 0.0599, 0.4665], ["O", 0.7565, 0.091, 0.6634], ["Sc", 0.6682, 0.9175, 0.6345], ["O", 0.7642, 0.9072, 0.4922], ["O", 0.4578, 0.6278, 0.9756], ["N", 0.8439, 0.4394, 0.9699], ["O", 0.5281, 0.852, 0.4686], ["Sc", 0.2017, 0.9328, 0.9034], ["Sc", 0.9468, 0.7287, 0.9097], ["Sc", 0.2493, 0.5346, 0.7274], ["O", 0.5123, 0.9433, 0.6923], ["Sc", 0.4863, 0.0824, 0.9064], ["O", 0.2461, 0.0573, 0.692], ["O", 0.1005, 0.4154, 0.7579], ["O", 0.6125, 0.9178, 0.9469], ["O", 0.5454, 0.3745, 0.9739], ["O", 0.6092, 0.1121, 0.5499], ["Sc", 0.5679, 0.2771, 0.5882], ["O", 0.3212, 0.8056, 0.9482], ["Sc", 0.8228, 0.1141, 0.7284], ["O", 0.0559, 0.0812, 0.8813], ["Sc", 0.5299, 0.1716, 0.7057], ["N", 0.8179, 0.2629, 0.8709], ["O", 0.6492, 0.7206, 0.6472], ["Sc", 0.479, 0.9673, 0.5356], ["N", 0.0417, 0.8504, 0.9672], ["Sc", 0.5591, 0.4866, 0.7259], ["O", 0.239, 0.2844, 0.975], ["O", 0.3348, 0.6309, 0.5708], ["Sc", 0.1584, 0.1688, 0.5425], ["Sc", 0.0875, 0.6678, 0.651], ["O", 0.4295, 0.5734, 0.8771], ["O", 0.0683, 0.7495, 0.5034], ["Sc", 0.6504, 0.7759, 0.8925], ["Sc", 0.7244, 0.3976, 0.9111], ["O", 0.1833, 0.3436, 0.4957], ["O", 0.2623, 0.8129, 0.6399], ["N", 0.6845, 0.6519, 0.7439], ["N", 0.3707, 0.3377, 0.7199], ["O", 0.99, 0.148, 0.5819], ["O", 0.2826, 0.754, 0.4682], ["N", 0.1463, 0.5609, 0.9713], ["O", 0.9457, 0.1468, 0.9732], ["N", 0.601, 0.7772, 0.8267], ["Sc", 0.8654, 0.0912, 0.9061], ["Sc", 0.8792, 0.7619, 0.5421], ["O", 0.3821, 0.884, 0.7729], ["O", 0.8022, 0.92, 0.5811], ["O", 0.9751, 0.0418, 0.4995], ["O", 0.1658, 0.4019, 0.8535], ["Sc", 0.3927, 0.0735, 0.809], ["Sc", 0.2722, 0.6191, 0.9173], ["N", 0.7669, 0.3471, 0.5964], ["O", 0.2977, 0.5881, 0.7951], ["N", 0.2967, 0.2903, 0.5815]]}, "structure_after_r2scan": {"lattice_angstrom": [[8.708, 4.354, 0.0], [-4.354, 8.708, 0.0], [0.0, 0.0, 29.51]], "sites_fractional": [["Si", 0.0304, 0.0029, 0.449], ["Si", 0.3136, 0.1029, 0.4372], ["Si", 0.2281, 0.3971, 0.4484], ["Si", 0.5056, 0.5036, 0.434], ["Si", 0.4063, 0.8013, 0.4341], ["Si", 0.6797, 0.9028, 0.4442], ["Si", 0.5903, 0.197, 0.437], ["Si", 0.8748, 0.2966, 0.448], ["Si", 0.7827, 0.6004, 0.4432], ["Si", 0.1278, 0.7052, 0.4515], ["C", 0.2557, 0.2548, 0.4053], ["C", 0.3539, 0.9524, 0.4017], ["C", 0.4525, 0.6518, 0.4003], ["C", 0.5477, 0.3485, 0.4018], ["C", 0.6466, 0.0472, 0.4036], ["C", 0.7493, 0.756, 0.4078], ["C", 0.8471, 0.45, 0.4081], ["C", 0.9517, 0.1492, 0.4117], ["C", 0.0575, 0.848, 0.4108], ["C", 0.1521, 0.5469, 0.4128], ["Si", 0.0991, 0.2022, 0.3708], ["Si", 0.199, 0.8994, 0.3688], ["Si", 0.2968, 0.5985, 0.3688], ["Si", 0.399, 0.3009, 0.3666], ["Si", 0.5021, 0.0004, 0.3661], ["Si", 0.6045, 0.7028, 0.3671], ["Si", 0.7026, 0.3996, 0.3682], ["Si", 0.803, 0.0985, 0.3704], ["Si", 0.9038, 0.8016, 0.3716], ["Si", 0.0005, 0.4996, 0.3723], ["C", 0.15, 0.05, 0.332], ["C", 0.45, 0.15, 0.332], ["C", 0.35, 0.45, 0.332], ["C", 0.65, 0.55, 0.332], ["C", 0.55, 0.85, 0.332], ["C", 0.85, 0.95, 0.332], ["C", 0.75, 0.25, 0.332], ["C", 0.05, 0.35, 0.332], ["C", 0.95, 0.65, 0.332], ["C", 0.25, 0.75, 0.332], ["Si", 0.0, 0.0, 0.2951], ["Si", 0.3, 0.1, 0.2951], ["Si", 0.2, 0.4, 0.2951], ["Si", 0.5, 0.5, 0.2951], ["Si", 0.4, 0.8, 0.2951], ["Si", 0.7, 0.9, 0.2951], ["Si", 0.6, 0.2, 0.2951], ["Si", 0.9, 0.3, 0.2951], ["Si", 0.8, 0.6, 0.2951], ["Si", 0.1, 0.7, 0.2951], ["C", 0.25, 0.25, 0.2582], ["C", 0.35, 0.95, 0.2582], ["C", 0.45, 0.65, 0.2582], ["C", 0.55, 0.35, 0.2582], ["C", 0.65, 0.05, 0.2582], ["C", 0.75, 0.75, 0.2582], ["C", 0.85, 0.45, 0.2582], ["C", 0.95, 0.15, 0.2582], ["C", 0.05, 0.85, 0.2582], ["C", 0.15, 0.55, 0.2582], ["Si", 0.1, 0.2, 0.2213], ["Si", 0.2, 0.9, 0.2213], ["Si", 0.3, 0.6, 0.2213], ["Si", 0.4, 0.3, 0.2213], ["Si", 0.5, 1.0, 0.2213], ["Si", 0.6, 0.7, 0.2213], ["Si", 0.7, 0.4, 0.2213], ["Si", 0.8, 0.1, 0.2213], ["Si", 0.9, 0.8, 0.2213], ["Si", 1.0, 0.5, 0.2213], ["C", 0.15, 0.05, 0.1844], ["C", 0.45, 0.15, 0.1844], ["C", 0.35, 0.45, 0.1844], ["C", 0.65, 0.55, 0.1844], ["C", 0.55, 0.85, 0.1844], ["C", 0.85, 0.95, 0.1844], ["C", 0.75, 0.25, 0.1844], ["C", 0.05, 0.35, 0.1844], ["C", 0.95, 0.65, 0.1844], ["C", 0.25, 0.75, 0.1844], ["Si", 0.0, 0.0, 0.1475], ["Si", 0.3, 0.1, 0.1475], ["Si", 0.2, 0.4, 0.1475], ["Si", 0.5, 0.5, 0.1475], ["Si", 0.4, 0.8, 0.1475], ["Si", 0.7, 0.9, 0.1475], ["Si", 0.6, 0.2, 0.1475], ["Si", 0.9, 0.3, 0.1475], ["Si", 0.8, 0.6, 0.1475], ["Si", 0.1, 0.7, 0.1475], ["C", 0.25, 0.25, 0.1107], ["C", 0.35, 0.95, 0.1107], ["C", 0.45, 0.65, 0.1107], ["C", 0.55, 0.35, 0.1107], ["C", 0.65, 0.05, 0.1107], ["C", 0.75, 0.75, 0.1107], ["C", 0.85, 0.45, 0.1107], ["C", 0.95, 0.15, 0.1107], ["C", 0.05, 0.85, 0.1107], ["C", 0.15, 0.55, 0.1107], ["Si", 0.0997, 0.2005, 0.0734], ["Si", 0.2021, 0.9027, 0.073], ["Si", 0.2983, 0.6026, 0.0754], ["Si", 0.3998, 0.3, 0.074], ["Si", 0.4999, 0.0, 0.0707], ["Si", 0.5999, 0.6996, 0.0741], ["Si", 0.7021, 0.3971, 0.0754], ["Si", 0.7974, 0.096, 0.0725], ["Si", 0.8978, 0.7979, 0.0727], ["Si", 0.9994, 0.5002, 0.0744], ["C", 0.1523, 0.0531, 0.0343], ["C", 0.4532, 0.1549, 0.0326], ["C", 0.3462, 0.4525, 0.0402], ["C", 0.6533, 0.5465, 0.04], ["C", 0.5454, 0.844, 0.0328], ["C", 0.8415, 0.9448, 0.0329], ["C", 0.7512, 0.249, 0.0376], ["C", 0.0473, 0.351, 0.0379], ["C", 0.95, 0.647, 0.0373], ["C", 0.2491, 0.7506, 0.038], ["Si", 0.0007, 0.9914, 0.9998], ["Si", 0.2926, 0.1333, 0.9963], ["Si", 0.1915, 0.4182, 0.0026], ["Si", 0.5003, 0.497, 0.0081], ["Si", 0.3948, 0.7734, 0.9979], ["Si", 0.6955, 0.8664, 0.9932], ["Si", 0.6061, 0.2256, 0.9976], ["Si", 0.9009, 0.298, 0.001], ["Si", 0.805, 0.5784, 0.0019], ["Si", 0.0992, 0.7049, 0.0004], ["O", 0.1522, 0.7379, 0.7187], ["O", 0.6087, 0.4333, 0.803], ["O", 0.5886, 0.4182, 0.545], ["Sc", 0.4756, 0.6851, 0.6374], ["O", 0.9579, 0.5742, 0.6789], ["O", 0.635, 0.5469, 0.464], ["O", 0.0198, 0.2422, 0.6976], ["O", 0.6684, 0.1743, 0.9491], ["O", 0.721, 0.2433, 0.4661], ["O", 0.3319, 0.0602, 0.9492], ["Sc", 0.9282, 0.4007, 0.735], ["Sc", 0.7473, 0.5912, 0.8106], ["O", 0.8241, 0.6187, 0.5774], ["N", 0.3278, 0.9909, 0.5538], ["Sc", 0.7002, 0.2421, 0.8085], ["O", 0.4548, 0.6797, 0.7134], ["Sc", 0.3803, 0.3643, 0.6485], ["Sc", 0.2467, 0.7864, 0.5501], ["O", 0.4536, 0.1459, 0.4668], ["O", 0.8286, 0.8967, 0.734], ["O", 0.0837, 0.761, 0.5897], ["O", 0.5085, 0.1795, 0.645], ["Sc", 0.6257, 0.8095, 0.7434], ["O", 0.7867, 0.593, 0.8852], ["Sc", 0.3829, 0.0132, 0.6238], ["Sc", 0.7943, 0.4573, 0.538], ["N", 0.4099, 0.9345, 0.8688], ["O", 0.2335, 0.16, 0.7984], ["N", 0.1539, 0.7181, 0.8763], ["Sc", 0.9284, 0.7151, 0.734], ["N", 0.5147, 0.2236, 0.8581], ["O", 0.9294, 0.3298, 0.4978], ["Sc", 0.7817, 0.5485, 0.6388], ["O", 0.9536, 0.6071, 0.7941], ["O", 0.5991, 0.089, 0.7762], ["Sc", 0.8489, 0.0777, 0.5399], ["O", 0.9268, 0.2274, 0.7838], ["N", 0.725, 0.2917, 0.7258], ["Sc", 0.3269, 0.8681, 0.7133], ["O", 0.7593, 0.7165, 0.9719], ["Sc", 0.4194, 0.7532, 0.8271], ["O", 0.5612, 0.4741, 0.6462], ["Sc", 0.3852, 0.4485, 0.5417], ["O", 0.858, 0.6308, 0.4894], ["Sc", 0.137, 0.564, 0.8209], ["Sc", 0.9463, 0.2214, 0.6313], ["Sc", 0.0709, 0.2316, 0.8369], ["O", 0.272, 0.5389, 0.6583], ["O", 0.3771, 0.4699, 0.4665], ["Sc", 0.4187, 0.4106, 0.8379], ["O", 0.8472, 0.8766, 0.8884], ["O", 0.536, 0.8893, 0.5993], ["Sc", 0.2109, 0.2325, 0.7352], ["O", 0.1826, 0.0623, 0.4682], ["O", 0.8219, 0.0829, 0.6585], ["Sc", 0.7083, 0.9196, 0.6355], ["O", 0.7252, 0.9646, 0.4916], ["O", 0.4595, 0.6261, 0.9766], ["N", 0.844, 0.4354, 0.9697], ["O", 0.5321, 0.8428, 0.4669], ["Sc", 0.2211, 0.9251, 0.9024], ["Sc", 0.9606, 0.7211, 0.9079], ["Sc", 0.2887, 0.5467, 0.7291], ["O", 0.5485, 0.9438, 0.693], ["Sc", 0.5053, 0.0779, 0.9102], ["O", 0.2995, 0.0745, 0.6989], ["O", 0.1287, 0.4283, 0.7569], ["O", 0.6303, 0.9183, 0.9451], ["O", 0.5438, 0.3714, 0.9749], ["O", 0.6496, 0.1233, 0.558], ["Sc", 0.6166, 0.2863, 0.5968], ["O", 0.3259, 0.8037, 0.9491], ["Sc", 0.8549, 0.1087, 0.7251], ["O", 0.0766, 0.0737, 0.882], ["Sc", 0.5296, 0.1512, 0.7117], ["N", 0.838, 0.2546, 0.8713], ["O", 0.6809, 0.7251, 0.6515], ["Sc", 0.5377, 0.9691, 0.5365], ["N", 0.0453, 0.8491, 0.9673], ["Sc", 0.5959, 0.4596, 0.7277], ["O", 0.2404, 0.2816, 0.9751], ["O", 0.375, 0.6375, 0.5702], ["Sc", 0.2065, 0.1719, 0.5447], ["Sc", 0.1324, 0.682, 0.6499], ["O", 0.455, 0.5715, 0.88], ["O", 0.0931, 0.6928, 0.5048], ["Sc", 0.6648, 0.7718, 0.8885], ["Sc", 0.7291, 0.3835, 0.909], ["O", 0.2005, 0.3385, 0.4984], ["O", 0.3063, 0.824, 0.6446], ["N", 0.7389, 0.6133, 0.7401], ["N", 0.3954, 0.3468, 0.7225], ["O", 0.0258, 0.1417, 0.5754], ["O", 0.2842, 0.7616, 0.4674], ["N", 0.1504, 0.5597, 0.9708], ["O", 0.949, 0.1441, 0.9734], ["N", 0.6282, 0.7589, 0.821], ["Sc", 0.8852, 0.0807, 0.9052], ["Sc", 0.925, 0.7625, 0.5444], ["O", 0.4, 0.8847, 0.776], ["O", 0.8258, 0.9141, 0.5776], ["O", 0.9736, 0.9585, 0.4976], ["O", 0.1939, 0.4008, 0.8563], ["Sc", 0.4188, 0.0673, 0.813], ["Sc", 0.2895, 0.6134, 0.918], ["N", 0.815, 0.3557, 0.602], ["O", 0.3295, 0.5817, 0.7971], ["N", 0.3284, 0.2971, 0.5848]]}, "definitions": "The barrier for holes is the channel's valence edge less the insulator's, and that for electrons is the insulator's conduction edge less the channel's. By our own rule, the glass's valence edge passes over one filled level for every 20 anions, which in oxides usually puts it 0.2 to 0.7 eV under the highest, and with nitrogen can put it further. Its conduction edge passes over up to as many empty levels that are spread over fewer than ten atoms.", "run_times": ["r²SCAN and HSE06 on the channel's crystal in our DFT code (8 atoms): 9 s on 16 vCPUs (AMD EPYC).", "melt, quench and vibrations of the glass with PET-MAD, 6 runs (111 atoms): 2,150 to 3,052 s each on 4 vCPUs (AMD EPYC).", "r²SCAN relaxation of the glass in our DFT code, 6 runs (111 atoms): 110 to 564 s each on 16 vCPUs (AMD EPYC).", "levels of the glass in our DFT code, once with HSE06 and twice with dielectric-dependent PBE0, 6 runs (111 atoms): 247 to 531 s each on 16 vCPUs (AMD EPYC).", "melt and quench of the insulator on the channel with PET-MAD, 10 runs (238 atoms): 1,151 to 2,953 s each on 16 vCPUs (AMD EPYC).", "r²SCAN relaxation of the stack in our DFT code, 10 runs (238 atoms): 94 to 284 s each on 16 vCPUs (AMD EPYC, Intel Xeon)."]}